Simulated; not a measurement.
{"formula": "Mn3Al9Si", "space_group": "P6_3/mmc", "property": "core-level shift in X-ray photoemission", "of": {"line": "Si 2p", "reference": "silicon, in space group 227"}, "method": {"name": "r²SCAN without spin–orbit coupling, with a core electron lifted to the Fermi level on one atom in a supercell of 78 atoms, and the valence electrons relaxed (ΔSCF). Our own script subtracts the reference crystal's result", "program": "VASP 6.6.1, with our DFT code and pydefect 0.10.1 for a charged supercell's images", "known_error": "Our only tests on magnets were ten lines of Fe, Co, Ni, NiO, Co₃Sn₂S₂, CuBi₂O₄ and VN (to which r²SCAN gives moments), of which divalent Cu's lay 1.5 eV below the measured one, and the others from 0.7 below to 0.4 above, while in ionic oxides without moments most lines were about 1 eV too high."}, "notes": ["The reference is counted from its valence band's top, so the shift is higher than it would be from its Fermi level, by up to its gap. The reference's hole is corrected for its periodic images, and that is subtracted with it.", "A positive shift is a higher binding energy than the reference's. The initial-state part is from the level's depth in the ground state, and the screening part is positive where the hole is screened less well than in the reference. Satellites, vibrations and surfaces are left out.", "The level's depth is from the crystal's own cell, and the screening part from two runs of the supercell with the same settings, with the hole and without. There the hole's atom is a species of its own, and the others may have softer PAW files.", "The reference was calculated at its measured structure.", "The remaining notes are on the crystal's structure and ground state.", "r²SCAN can give a metal moments that are too large, or that the real one lacks, and can choose the wrong order."], "values": {"binding_energy_from_the_fermi_level_eV": 99.28, "binding_energy_shift_eV": 0.49, "initial_state_part_eV": 0.65, "screening_part_eV": -0.17, "counted_from": "the Fermi level", "reference_counted_from": "the valence band's top"}, "structure": {"cell": {"a": 7.47, "c": 7.677}, "sites": [["Mn", "6h", 0.1166, 0.2332, 0.25], ["Al", "6h", 0.4574, 0.9148, 0.25], ["Al", "12k", 0.2026, 0.4052, 0.562], ["Si", "2a", 0, 0, 0]], "relaxed_in": "r²SCAN", "starting_structure": "a calculated one from the Materials Project"}, "ground_state": {"method": "r²SCAN", "program": "our DFT code", "energy_above_hull_meV_per_atom": 0, "magnetic_order": "ferromagnetic"}, "notes_on_the_results": {"notes": ["The spins were started in the crystal's ferromagnetic order. The reference, silicon, is calculated with no moments allowed, so any shift includes what the moments themselves do."]}, "run_times": {"this_property": ["Our DFT code, r²SCAN DFPT permittivity and Born charges with their ground state (2 atoms, 9×9×9 k-mesh, 9×9×9 k-mesh for the density and further k-points of its own for the field's response): 3 s on 4 vCPUs (AMD EPYC).", "pydefect, image-charge correction: 2 s on 4 vCPUs (AMD EPYC).", "Its runs, timed or not, include those on its reference."]}}